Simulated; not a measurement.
{"property": "adsorption energy", "adsorbate": "SiH2(NMe2)2", "adsorbate_name": "bis(dimethylamino)silane", "adsorbate_formula": "C4H14N2Si", "surface": "bare anatase TiO₂(101)", "series": ["Adsorption of the dimethylaminosilanes on bare anatase TiO₂(101), changing the number of amino groups", "Adsorption of the disubstituted silanes, SiH2X2, on bare anatase TiO₂(101), changing the group X", "Adsorption of SiH2(NMe2)2 on bare oxides, changing the oxide"], "definition": "The energy of the slab with one adsorbate, less those of the relaxed clean slab and the free adsorbate, so that a negative one means binding. It has no zero-point, thermal or spin–orbit term.", "method": "Plane-wave PAW DFT in our DFT code, with a dipole correction and Gaussian smearing of 0.01 eV, extrapolated to none. r²SCAN+rVV10 relaxed the slabs at a cutoff of 570 eV with the Γ point. rev-vdW-DF2, RPBE-D3, HSE06-D3 and ωB97M-V are self-consistent single points on those structures, at 510 eV (570 for ωB97M-V). D3 is the dftd3 library's, with zero damping for RPBE and Becke–Johnson damping for HSE06. VASP 6.6.1 repeated the main single points at 600 eV, from two starts of the spins and with a free moment. The free adsorbate is in a box, at Γ, relaxed from a conformer that the learned potential OrbMol chose. Our DFT code's cutoffs are the middle of a smooth edge, and its single points have its search for lower electronic states. The slab's runs have no spin, and that with the adsorbate was tested for a magnetic state.", "slab": "The slab was cut from the bulk crystal, with 4 corrugated layers, of which the lowest is held. Its back is bare and relaxed. Its cell has 96 O and 48 Ti, and one adsorbate on one side, which is 0.86 per nm².", "search": "The learned potential PET-MAD with D3 and another learned potential proposed poses from 240 starts and 48 further moves. DFT took a few steps in 10 trials, and went on to relax 2. The search was for the whole molecule, and didn't look for its reactions, whose products may lie much lower. Starts were put in contact, so a barrier may lie between the gas and a structure here.", "known_errors": "Against 25 measured energies of small molecules on bare MgO, TiO₂ and ZnO, r²SCAN+rVV10 passed our check. It missed them by 0.12 eV on average (20% of their mean), always binding too strongly, and changes between like cases by 0.08 eV (23%). The other methods' errors in the energies were 9% in rev-vdW-DF2, 17% in RPBE-D3, 24% in HSE06-D3 and 19% in ωB97M-V. None of those adsorbates had Si, so this case counts as unchecked. In 76 adsorptions of molecules on silicon and, less often, its oxide and nitride, mostly weak ones, the mean differences from our values corrected to CCSD(T) were 8% (0.05 eV) for r²SCAN+rVV10, 10% for rev-vdW-DF2, 12% for ωB97M-V, 15% for RPBE-D3 and 17% for HSE06-D3. In 70 random cases, two searches that were at least as thorough as this one differed by over 0.05 eV in five (by up to 1.2 eV, or about 50%), and in a sixth only one of them found a minimum with the molecule whole. So a lower structure is missed in a few per cent or more. In 25 cases, 1.3 to 2 times the area moved the energy by 0.02 eV on average (1%), and 0.19 at most. In 27 cases on nine crystalline faces, a slab half as thick again moved it by 0.01 eV on average (1%) and 0.08 at most, but on rutile TiO₂(110) the thickness moved it by up to 0.3 eV (12%).", "doubts": ["Some of these results are doubtful; see the notes after them."], "adsorption_energy_eV": {"r²SCAN+rVV10": -1.63, "rev-vdW-DF2": -1.3, "RPBE-D3": -1.37, "HSE06-D3": -1.74, "ωB97M-V": -1.66, "r²SCAN+rVV10 in VASP": -1.63}, "agreement": "The 5 functionals agree on the sign. They span 0.44 eV, or 27% of r²SCAN+rVV10's value.", "in_r²SCAN+rVV10": {"geometry": {"about": "A bond here is a distance within 0.4 Å of the sum of two covalent radii, or 0.3 Å with H.", "binding": "2 of its N are each bonded to 1 Ti of the surface; its Si is bonded to 1 O of the surface.", "bonds_to_the_surface": {"adsorbate N (which had bonds to 2 C and 1 Si) to surface Ti (which had bonds to 5 O)": {"ang": [2.16, 2.29], "bond_index_ICOBI": [0.55, 0.42]}, "adsorbate Si (which had bonds to 2 H and 2 N) to surface O (which had bonds to 2 Ti)": {"ang": [1.67], "bond_index_ICOBI": [0.69]}}, "height_of_its_lowest_N_over_the_outermost_O_ang": 1.36, "its_most_changed_bonds_free_and_adsorbed_ang": {"Si–N": [[1.712, 2.026], [1.712, 2.023]], "C–N": [[1.448, 1.483], [1.446, 1.48], [1.446, 1.474], [1.448, 1.465]], "Si–H": [[1.492, 1.471], [1.492, 1.487]]}, "largest_move_in_the_slab_but_for_H_ang": {"O": 0.37}, "shortest_distance_to_its_periodic_images_ang": 2.53}, "parts_of_the_energy_eV": {"straining_the_slab": 1.95, "straining_the_adsorbate": 3.77, "between_its_periodic_images_without_the_slab": 0.02, "joining_the_two_in_those_shapes": -7.37}, "rVV10's_term_within_the_whole_eV": -0.68, "bader_charges_e": {"net_on_the_adsorbate's_atoms": 0.38, "at_its_closest_bonds_before_and_after": {"adsorbate Si (which had bonds to 2 H and 2 N)": [3.02, 3.0], "surface O (which had bonds to 2 Ti)": [-1.04, -1.44], "adsorbate N (which had bonds to 2 C and 1 Si)": [-1.54, -1.31], "surface Ti (which had bonds to 5 O)": [2.29, 2.32]}}, "dipole_of_the_free_adsorbate_debye": 0.91, "shift_of_the_vacuum_level_on_adsorption_eV": -0.67, "other_relaxed_structures": [{"binding": "2 of its N are each bonded to 1 Ti of the surface.", "closest_bonds": ["adsorbate N (which had bonds to 2 C and 1 Si) to surface Ti (which had bonds to 5 O), 2.39 Å", "adsorbate N (which had bonds to 2 C and 1 Si) to surface Ti (which had bonds to 5 O), 2.39 Å"], "energy_from_the_same_zero_eV": -1.62}], "structure": {"about": "In Å, from the slab's nearest atom, with z along the outward normal.", "cell_ang": [[11.325, 0.0, 0.0], [0.0, 10.247, 0.0], [0.0, 0.0, 34.0]], "adsorbate": ["Si 0.77 0.00 1.49", "H 0.00 0.31 2.72", "H 2.14 -0.48 1.68", "C -1.30 -1.88 2.04", "N 0.04 -1.88 1.44", "C 0.85 -2.90 2.12", "H -1.92 -1.11 1.59", "H -1.79 -2.85 1.91", "H -1.23 -1.67 3.12", "H 0.42 -3.90 1.98", "H 1.87 -2.91 1.74", "H 0.88 -2.70 3.20", "C 0.29 2.74 2.01", "N 1.35 1.94 1.35", "C 2.57 2.08 2.18", "H 0.46 3.82 1.88", "H -0.69 2.50 1.60", "H 0.25 2.52 3.08", "H 3.38 1.50 1.74", "H 2.39 1.70 3.19", "H 2.87 3.13 2.25"], "nearest_atoms_of_the_slab": ["O 0.00 0.00 0.00", "Ti -0.03 -1.97 -0.71", "Ti 1.78 3.09 -0.59", "O 3.73 -0.28 -0.09", "O 1.82 4.80 0.10", "O 1.84 -2.37 -0.68", "O -0.14 2.78 -0.83", "O -1.99 -2.38 -0.71", "O 3.71 2.67 -0.60", "O -3.86 -0.30 -0.03", "Ti -2.02 3.24 -0.90", "O 1.81 1.31 -1.54", "O -1.97 4.84 -0.02", "Ti -3.87 -1.91 -0.91", "Ti 3.69 0.89 -1.51", "O -0.06 -3.82 -1.32", "Ti 3.71 -1.90 -0.93", "Ti -0.10 0.98 -1.64", "Ti 1.83 -4.35 -1.38", "O -2.00 1.28 -1.48", "Ti -1.98 -4.22 -1.43", "O 3.69 -3.90 -1.39", "Ti 5.57 3.20 -0.86", "O -0.10 -0.89 -2.29", "O -3.88 2.69 -0.62"]}}, "orbital_levels_from_the_vacuum_eV": {"about": "A thin slab's edges differ from a thick crystal's, and may be those of either face. An empty level within 1.2 eV of the vacuum is left out.", "r²SCAN+rVV10": {"clean_slab_over_the_whole_zone": {"highest_filled": -7.73, "lowest_empty": -4.96}, "free_adsorbate": {"highest_filled": -5.19}, "clean_slab_on_the_mesh": {"highest_filled": -7.85, "lowest_empty": -4.96}, "with_the_adsorbate_on_the_mesh": {"highest_filled": -6.17, "lowest_empty": -4.29, "shares_of_those_on_the_adsorbate": [0.87, 0.0]}}, "HSE06": {"clean_slab_over_the_whole_zone": {"highest_filled": -8.46, "lowest_empty": -4.55}, "free_adsorbate": {"highest_filled": -5.87}, "clean_slab_on_the_mesh": {"highest_filled": -8.58, "lowest_empty": -4.55}, "with_the_adsorbate_on_the_mesh": {"highest_filled": -6.77, "lowest_empty": -3.89, "shares_of_those_on_the_adsorbate": [0.88, 0.0]}}}, "notes_on_the_results": {"doubts": ["It counts as whole, but has 2 Si–N bonds stretched by over 18%, and so has gone part of the way to a reaction."]}, "runs_below": "They are those on the slab with its adsorbate, and any that ran out of memory. The references' had like inputs, and are left out with their warnings. The first steps were stopped after six on purpose, which our DFT code can call a failure.", "run_times": ["relaxations with a learned potential, and not DFT (165 atoms): 38 s on one shared H100.", "search for poses with the learned potential PET-MAD-S 1.6.0 and D3 (165 atoms): 1,666 s on 16 vCPUs (Intel Xeon).", "r²SCAN+rVV10 first steps from several poses in our DFT code, 3 runs (165 atoms): 246 to 1,098 s each on 8 vCPUs (AMD EPYC, Intel Xeon).", "r²SCAN+rVV10 relaxation in our DFT code (165 atoms): 135 s on 8 vCPUs (AMD EPYC).", "run in our DFT code that needed more memory, 3 runs: 176 to 860 s each on 8 vCPUs (AMD EPYC, Intel Xeon).", "r²SCAN+rVV10 single point in our DFT code, 2 runs (165 atoms): 142 to 299 s each on 16 vCPUs (AMD EPYC, Intel Xeon).", "rev-vdW-DF2 and RPBE single points in our DFT code (165 atoms): 82 s on 8 vCPUs (Intel Xeon).", "HSE06 single point in our DFT code (165 atoms): 623 s on 8 vCPUs (AMD EPYC).", "ωB97M-V single point in our DFT code (165 atoms): 1,143 s on 16 vCPUs (AMD EPYC)."]}